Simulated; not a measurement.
{"title": "F₂ breaking the Si–Si back bond of (*Ge)(*GeH)(*Si)SiH, on Si₀.₅Ge₀.₅(100)-(2×1), with one H on each dimer atom, at site 2", "sort": "cleavage of a back bond", "process": "chemical etching, by neutral molecules or atoms in a vacuum, with no ions, light or solvent", "equation": "(*Ge)(*GeH)(*Si)SiH + F₂(g) → (*Ge)(*GeH)SiHF + *SiF", "notation": "A star marks an atom that is bound to the rest of the solid, a dot a dangling bond, and (g) one molecule or atom in the gas.", "surface": "Si₀.₅Ge₀.₅(100)-(2×1), with one H on each dimer atom.", "molecules": ["F₂, fluorine"], "series": [{"series": "A molecule breaks one of a surface atom's bonds (the proton's relay: none; the surface: Si₀.₅Ge₀.₅(100)-(2×1), with one H on each dimer atom; the site: 2; the bond: to *Si (a back bond); the atom's end groups: H; the atom's bonds to the solid: 3)", "what_changes": "the etchant", "here": "F₂"}, {"series": "A molecule breaks one of a surface atom's bonds (the etchant: F₂; the proton's relay: none; the surface: Si₀.₅Ge₀.₅(100)-(2×1), with one H on each dimer atom; the site: 2; the atom's end groups: H; the atom's bonds to the solid: 3; the kind of bond: one to the solid)", "what_changes": "the bond", "here": "to *Si (a back bond)"}, {"series": "A molecule breaks one of a surface atom's bonds (the etchant: F₂; the proton's relay: none; the atom's end groups: H; the atom's bonds to the solid: 3; the kind of bond: one to the solid)", "what_changes": "the surface and its site, and where an atom has unlike bonds the one that breaks", "here": "Si₀.₅Ge₀.₅(100)-(2×1), with one H on each dimer atom; site 2; (*Ge)(*GeH)(*Si)SiH; bond to *Si (a back bond)"}], "method": {"slab": "The slab was cut from the bulk crystal, with 7 atomic layers and an H-capped back. The lowest 2 layers and their H are held. For this record DFT relaxed all but the 32 held atoms of the slab's 80 (Ge₂₈Si₂₈H₂₄), in a periodic cell of 11.07 by 11.07 Å at 90° (1.22 nm²) that is 22.5 Å high. The cell's sides and the held atoms' places were set beforehand, with our DFT code, another plane-wave PAW code.", "dft": "Plane-wave PAW DFT in VASP 6.6.1, with a cutoff of 500 eV, a 2×2 mesh of k-points shifted from Γ by 0.5 and 0.5 of a step, Gaussian smearing of 0.01 eV and a dipole correction. Each gas is one molecule in a box, at the same cutoff. The PAW datasets are VASP's F_GW_new, Ge_GW, H_GW and Si, whose projectors are applied in real space on slabs. Structures were converged on r²SCAN+rVV10's own forces, to 0.03 eV/Å unless a doubt says otherwise, by our optimiser, in which a learned potential only chooses the next point. Each energy is then a single point from a fresh start, with its total moment held at a whole number. Where a closed shell on a slab had orbitals that polarise easily, or a narrow gap, a start with opposed moments was tried too, and a triplet if that won, if the gap was narrow or, in r²SCAN+rVV10, if one atom had filled and empty levels close together. A molecule with a small gap was tried at other total moments. Other methods began from r²SCAN+rVV10's moments, and on a slab kept an open shell's total. The lowest state is given, and that search can miss a lower one. The values in HSE06-D3(BJ), rev-vdW-DF2 and RPBE are such single points on r²SCAN+rVV10's structures, and not those methods' own minima or saddles. RPBE has no dispersion term, so can put a state that dispersion binds, as it does a large adsorbed molecule, far too high. The values on a finer k-mesh are single points on the same structures. Short launches in RPBE start each run, seed its spins, and print the charges of r²SCAN+rVV10's orbitals, which they then hold still. Their energies and forces, of which VASP can warn, aren't used. HSE06's exact exchange is on VASP's coarser grid (PRECFOCK = Fast), which by an estimate puts about 1% of such cases off by 0.02 to 0.05 eV, or over 10% of a small value.", "search": "Paths were searched with the potential PET-MAD (PET-MAD-S 1.6, learned from r²SCAN without spin), with D3(BJ) added. From 1 choice of reacting atoms it relaxed 80 poses with the bonds half made, tried to climb from 16 of them to saddles, and drove the bonds from 26 other starts, and found 0 paths. A path, or another reaction altogether, may exist. Beside those counts, a second search from 39 new starts, with another learned potential, offered DFT no further path. Paths that begin after some other reaction were refused. That was so for 8 of the first search's tries, so another reaction may come first. Products with no other broken bond were also sought from every side of the bond. A further try sought open lines along which to lead the etchant to the bond, but none looked promising in PET-MAD, so DFT followed none.", "zero_point_terms": "They are harmonic, from the vibrations of 12 atoms at and around the reacting bonds, with all the others held. DFT's are from central differences of 0.03 Å, which soften the turning of an X–H, so that a free H₂'s or HF's reads up to about 200i cm⁻¹. "}, "known_errors": ["Where 17 saddles from the same search were set against experiments, mostly for small molecules on silicon and metals, r²SCAN+rVV10's energy from the gas was off by 0.38 eV on average (70% of their mean size), and too low in 16. Against seven measured activation energies of eliminations from silanes, halodisilanes and germanes in the gas, r²SCAN+rVV10 with zero-point terms was off by 0.18 eV on average (8%), and missed our mark on the changes between like reactions (0.28 eV off, or about 100% of their mean size). On those molecules ωB97M-V (7%) and CCSD(T) (5%) met our marks. The highest step of one atom's removal didn't predict the measured activation energies of eight whole etches of Si and SiO₂, and missed our mark. Three of those, all by halogens or their atoms, had a stage for which no path to a stable product was found, and the other five were off by 0.8 eV on average (about 80%). These checks, and any counts of repeated searches, are from calculations in our DFT code, another code. The quickest 26 of 28 steps that were searched afresh in both codes had the same sort of outcome, though in one a search found only a part of the path. Their r²SCAN+rVV10 barriers and other energies differed by a mean 0.018 eV (under 2%), and by at most 0.05 eV but for two reaction energies (0.13 and 0.28 eV), whose searches probably found different products. The other 2 weren't compared.", "In a random 44 steps with a whole barrier, a harder search from another seed moved that by a mean 0.04 eV (3%), and lowered no highest saddle by over 0.05 eV, but in two it found only a barrier 0.3 or 0.5 eV (5 or 48%) higher. Of eight with a partial or stray path, it lowered one by 1.05 eV (75% of those barriers' mean). Of 11 with no barrier, it gave a saddle in one. ", "Energies are electronic ones, extrapolated to no smearing, with no zero-point, thermal or entropy terms and no spin–orbit coupling. They hold for this slab and coverage, and the slab's size wasn't varied for this case."], "doubts": ["In this step both of the molecule's halves form new bonds. A step in which one atom is taken and the rest escapes as a radical wasn't searched, and may be easier.", "The alloy is one random arrangement, with each layer half Ge and every dimer Si–Ge, whereas Ge gathers at a real face."], "reacting_bonds": {"mechanism_searched": "The reacting Si atom gains F, and the Si atom from which it parts gains F.", "where_the_product's_search_began": "directly", "bonds_to_form": ["Si49–F81", "Si42–F82"], "bonds_to_break": ["F81–F82", "Si49–Si42"]}, "outcome": "No path for this step was found, so the barrier is unknown. The search ended thus: “The search with the potential found no path.” The product is the lowest that a separate search with the potential found, relaxed by DFT.", "values": [{"quantity": "barrier", "definition": "No path was found.", "eV": null}, {"quantity": "reaction energy", "definition": "The energy of the surface after the step less that of the reactants apart. It's negative where the step releases energy.", "eV": {"r²SCAN+rVV10": -7.07, "HSE06-D3(BJ)": -6.83, "rev-vdW-DF2": -6.71, "RPBE": -6.18, "r²SCAN+rVV10 on a finer k-mesh": -7.07}, "agreement": "The slab's 3 methods with dispersion agree on the sign, and span 0.36 eV, or 5% of r²SCAN+rVV10's value. RPBE, without dispersion, has the same sign as r²SCAN+rVV10.", "zero_point_term_to_add_eV": {"r²SCAN+rVV10": 0.08}}], "states": {"about": "All of these are r²SCAN+rVV10's, unless a key names another method. An atom's number is its place in the cell, and a bonded neighbour is any atom within about 1.3 times the sum of the covalent radii, which at a saddle can be a mere contact. Energies count from the surface before the step, with any arriving gas far away. Stiff vibrations are the harmonic ones above 1300 cm⁻¹, of the atoms around the reacting bonds alone. A slab's gap and edges are those of the whole thin slab at its k-points, surface states and underside included, so they aren't the material's own. Those points omit Γ, so they can overstate even the slab's gap, and serve only to compare states. Where a molecule has no bound empty level, its LUMO is a state of its box. The dipole is the whole cell's, and is positive where its positive end is on top. Bader's charges are left out where their basins were doubtful, and on a slab with covalent bonds between like atoms, where their signs can mislead. Hirshfeld's are on another scale, and are usually several times smaller. ", "in_order": [{"state": "the surface before the step", "is": "a minimum", "lengths_Å": {"Si49–Si42": 2.36}, "stiff_vibrations_per_cm": [2079, 2084, 2156], "bonded_neighbours_Å": {"Si42": "Si37 2.36, Si49 2.36, Si34 2.39, Ge50 2.41", "Si49": "H73 1.49, Si42 2.36, Ge41 2.40, Ge52 2.45"}, "hirshfeld_charges_e": {"Si42": 0.0, "Si49": 0.08}, "gap_eV": {"r²SCAN+rVV10": 1.68, "HSE06-D3(BJ)": 2.07}, "band_edges_from_the_vacuum_eV": {"r²SCAN+rVV10": {"highest_filled": -5.06, "lowest_empty": -3.38}, "HSE06-D3(BJ)": {"highest_filled": -5.26, "lowest_empty": -3.19}}, "dipole_e_Å": 0.01}, {"state": "the arriving gas", "is": "a molecule of F₂", "lengths_Å": {"F81–F82": 1.4}, "bonded_neighbours_Å": {"F81": "F82 1.40", "F82": "F81 1.40"}, "hirshfeld_charges_e": {"F81": 0.0, "F82": 0.0}, "homo_lumo_gap_eV": {"r²SCAN+rVV10": 4.66, "HSE06-D3(BJ)": 7.13}}, {"state": "the surface after the step", "is": "a minimum", "energy_eV": -7.07, "lengths_Å": {"Si49–F81": 1.6, "Si42–F82": 1.63, "F81–F82": 2.51, "Si49–Si42": 3.93}, "stiff_vibrations_per_cm": [2068, 2104, 2129], "bonded_neighbours_Å": {"Si42": "F82 1.63, Si34 2.35, Si37 2.36, Ge50 2.39", "Si49": "H73 1.50, F81 1.60, Ge52 2.42, Ge41 2.45", "F81": "Si49 1.60", "F82": "Si42 1.63"}, "hirshfeld_charges_e": {"Si42": 0.16, "Si49": 0.26, "F81": -0.2, "F82": -0.16}, "gap_eV": {"r²SCAN+rVV10": 1.75, "HSE06-D3(BJ)": 2.15}, "band_edges_from_the_vacuum_eV": {"r²SCAN+rVV10": {"highest_filled": -5.32, "lowest_empty": -3.57}, "HSE06-D3(BJ)": {"highest_filled": -5.56, "lowest_empty": -3.41}}, "dipole_e_Å": -0.16}]}, "structures": {"about": "Positions in Å of the reacting groups and the atoms that hold them, with the vacuum along +z. The minima and saddles are r²SCAN+rVV10's. The slab is periodic in its plane, so two bonded atoms may be printed a cell apart.", "the surface before the step": "Si34 5.54 8.31 12.65; Si37 8.28 5.54 12.37; Ge41 4.22 4.08 13.96; Si42 6.99 6.84 13.86; Si49 6.06 5.08 15.13; Ge50 8.80 7.78 15.14; Ge52 7.77 3.32 15.18; H73 5.72 5.49 16.52", "the surface after the step": "Si34 5.54 8.42 12.53; Si37 8.23 5.53 12.39; Ge41 4.24 3.97 14.14; Si42 7.03 7.06 13.72; Si49 5.85 4.07 15.99; Ge50 8.81 7.82 15.13; Ge52 7.93 3.07 15.28; H73 5.34 2.98 16.89; F81 5.96 5.32 16.99; F82 5.96 6.30 14.69"}, "run_times": ["search for the step's paths with the learned potential PET-MAD and D3(BJ), 2 runs (82 atoms): 280 to 5,381 s each on 16 vCPUs (AMD EPYC, Intel Xeon).", "starts for a second search with the learned potential PET-MAD and D3(BJ), 2 runs (82 atoms): 146 to 184 s each on 8 vCPUs (AMD EPYC, Intel Xeon).", "searches for saddles and their ends with a learned potential, and not DFT, 2 runs (82 atoms): 107 to 294 s each on one shared H100.", "search for the lowest product with the learned potential PET-MAD and D3(BJ) (82 atoms): 215 s on 16 vCPUs (AMD EPYC).", "r²SCAN+rVV10 relaxation in VASP, with the learned potential PET-MAD choosing the steps, 4 runs (80 to 82 atoms): 236 to 531 s each on 32 vCPUs (AMD EPYC).", "r²SCAN+rVV10 single point in VASP, after a rough start in RPBE, 12 runs (80 to 82 atoms): 203 to 8,589 s each on 32 vCPUs (AMD EPYC, Intel Xeon).", "r²SCAN+rVV10 relaxation of a molecule in VASP, with the learned potential PET-MAD choosing the steps (2 atoms): 123 s on 8 vCPUs (AMD EPYC).", "r²SCAN+rVV10 single point of a molecule in VASP, after a rough start in RPBE, 2 runs (2 atoms): 45 to 95 s each on 8 vCPUs (AMD EPYC).", "rev-vdW-DF2 single point of a molecule in VASP, after a rough start in RPBE (2 atoms): 82 s on 8 vCPUs (AMD EPYC).", "RPBE single point of a molecule in VASP, after a rough start in RPBE (2 atoms): 48 s on 8 vCPUs (AMD EPYC).", "HSE06-D3(BJ) single point of a molecule in VASP, after a rough start in RPBE (2 atoms): 30 s on 8 vCPUs (AMD EPYC).", "rev-vdW-DF2 single point in VASP, after a rough start in RPBE, 4 runs (80 to 82 atoms): 162 to 286 s each on 16 vCPUs (AMD EPYC, Intel Xeon).", "RPBE single point in VASP, after a rough start in RPBE, 4 runs (80 to 82 atoms): 114 to 279 s each on 16 vCPUs (AMD EPYC, Intel Xeon).", "HSE06-D3(BJ) single point in VASP, after a rough start in RPBE, 4 runs (80 to 82 atoms): 539 to 1,582 s each on 32 vCPUs (AMD EPYC).", "r²SCAN+rVV10 force constants by finite differences in VASP, 4 runs (80 to 82 atoms): 4,118 to 9,054 s each on 32 vCPUs (AMD EPYC, Intel Xeon).", "r²SCAN+rVV10 force constants by finite differences in VASP (2 atoms): 323 s on 8 vCPUs (AMD EPYC).", "r²SCAN+rVV10 search for saddles and their ends in VASP, with the learned potential PET-MAD choosing the steps, 2 runs (82 atoms): 7,808 to 39,197 s each on 32 vCPUs (Intel Xeon).", "search for open lines to the bond with the learned potential PET-MAD and D3(BJ) (82 atoms): 451 s on 16 vCPUs (AMD EPYC).", "search for an intact product with the learned potential PET-MAD and D3(BJ) (82 atoms): 249 s on 16 vCPUs (AMD EPYC)."]}